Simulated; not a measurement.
{"formula": "Ni2InAs", "space_group": "Pbcm", "property": "band gap", "method": {"name": "HSE06, without phonons or spin–orbit coupling", "program": "dft", "known_error": "In our tests HSE06 closed several narrow gaps, of up to 0.3 eV, and an optical one of 0.75 eV. A zero can also be false where the real crystal has a lower symmetry."}, "structure": {"cell": {"a": 7.507, "b": 6.463, "c": 5.07}, "sites": [["Ni", "4c", 0.0933, 0.25, 0], ["Ni", "4c", 0.6687, 0.25, 0], ["In", "4d", 0.3863, 0.1007, 0.25], ["As", "4d", 0.1256, 0.5624, 0.25]], "relaxed_in": "r²SCAN", "starting_structure": "a calculated one from the Alexandria database"}, "values": {"band_gap_eV": 0.0, "band_gap_with_spin_orbit_eV": null}, "ground_state": {"method": "r²SCAN", "program": "dft", "energy_above_hull_meV_per_atom": 18, "band_gap_eV": 0.0, "magnetic_order": "none"}, "notes_on_the_results": {"notes": ["HSE06 with spin–orbit coupling wasn't run, since so plain a metal would have no gap with it either.", "The remaining notes are on the crystal's structure and ground state.", "The crystal's relaxation began in space group P2_1/c with 16 atoms in the primitive cell, and ended within 0.03 Å of the higher symmetry of space group Pbcm."]}, "run_times": {"this_property": ["HSE06 single point with band energies (16 atoms, 72 k-points, bands at 14 k-points): 79 s on 16 vCPUs (AMD EPYC)."]}}